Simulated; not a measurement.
{"material": "amorphous Al₀.₉Nb₀.₁O₁.₆ on 4H-SiC", "family": "amorphous insulators on GaN and silicon carbide", "design": {"channel": "4H-SiC", "host": "Al", "guest": "Nb", "share": 0.1, "nitrogen": 0}, "what": "one periodic stack of amorphous Al₀.₉Nb₀.₁O₁.₆ and 4H-SiC(0001), with two interfaces", "formula": "Al38Nb4C120H24O79Si120", "method": "Quenched from the melt with the learned potential PET-MAD, and partly relaxed in r²SCAN with the channel's inner planes held. The barriers use this stack's line-up, HSE06 edges for the channel, and dielectric-dependent PBE0 edges for the vibrating glass. The channel is two mirrored halves, whose backs are capped with hydrogen and face each other across a gap.", "check_against_measurements": {"summary": "Barriers for holes were compared with 18 photoemission values from three groups, mostly of simple oxides on GaN. A change of insulator within one group's values was 0.63 eV off, against 1.03 eV for predicting no change, but among the metal oxides alone it was hardly better than predicting no change. Barriers for electrons failed the same check (1.6 eV off, no better than no change), and oxynitrides, the interface's own dipole and the other properties are unchecked.", "properties": {"barrier for holes": {"bar": "missed, with an error in a change of 0.63 eV, where 0.5 was allowed and predicting no change gives 1.03", "least_change_taken_as_resolved": "0.65 eV"}}, "failed": {"barrier for electrons": "an error in a change of 1.63 eV, against a bar of 0.50 and 1.60 for predicting no change"}}, "known_limit": "Against 12 measured cases on GaN and SiC, ten of this method's conduction edges were within about 0.8 eV, as often high as low. MgO's was about 3 eV too low, and that of an oxide of Al and Ti 1.5 eV too high. So a change in the barrier for electrons between insulators was no better than predicting none.", "caveats": ["By our own rule, a cell is partly crystallised if its cations' strongest Bragg peak is over half a perfect crystal's. Glassy ones have 0.15 to 0.4 of it, and some lie between.", "The hybrid's gaps of these glasses can miss those of real films by about 2 eV either way. Silica's is 9.9 eV against a measured 8.9 (Afanas'ev and Stesmans, 2000), and MgO's barriers on GaN are 2.3 eV for holes and 0.1 for electrons, against a measured 1.2 and 2.8 (Supardan and colleagues, 2019)."], "against_photoemission": "This very pair wasn't compared. In the check's Al₂O₃ on 4H-SiC, the insulator's conduction edge over the channel's valence edge is 0.82 eV below one group's measured value, and the barrier for holes is 0.71 eV above one group's measured value. This design may miss by another amount.", "quench_ps": 13.8, "partly_crystallised": false, "strongest_bragg_peak_of_the_cations": 0.166, "barriers_ev": {"electrons": 0.581, "holes": 3.205}, "r2scan_gap_at_one_k_point_ev": 1.862, "largest_force_left_ev_angstrom": 0.804, "structure_from_learned_potential": {"lattice_angstrom": [[9.228, 5.328, 0.0], [-9.228, 5.328, 0.0], [0.0, 0.0, 44.586]], "sites_fractional": [["Si", 0.9936, 0.5027, 0.6154], ["Si", 0.1557, 0.8353, 0.6187], ["Si", 0.0031, 0.0101, 0.6115], ["Si", 0.1683, 0.3436, 0.6133], ["Si", 0.3275, 0.6713, 0.6127], ["Si", 0.3358, 0.1731, 0.6147], ["Si", 0.4927, 0.5023, 0.6153], ["Si", 0.6698, 0.8391, 0.6128], ["Si", 0.4999, 0.9996, 0.6176], ["Si", 0.6601, 0.3401, 0.6161], ["Si", 0.8291, 0.6685, 0.6131], ["Si", 0.8353, 0.1716, 0.6165], ["C", 0.1595, 0.6721, 0.6014], ["C", 0.3306, 0.0005, 0.6039], ["C", 0.1705, 0.1747, 0.5998], ["C", 0.3321, 0.5061, 0.5991], ["C", 0.5005, 0.8373, 0.6005], ["C", 0.4973, 0.338, 0.6005], ["C", 0.6619, 0.6676, 0.6008], ["C", 0.8348, 0.0068, 0.5995], ["C", 0.6653, 0.1714, 0.6034], ["C", 0.8279, 0.5011, 0.6001], ["C", 0.9969, 0.8384, 0.6005], ["C", 0.9986, 0.3377, 0.6011], ["Si", 0.1648, 0.668, 0.5587], ["Si", 0.3327, 0.9993, 0.5596], ["Si", 0.1678, 0.1683, 0.5576], ["Si", 0.3333, 0.5008, 0.5576], ["Si", 0.5002, 0.8344, 0.5582], ["Si", 0.4997, 0.3342, 0.5582], ["Si", 0.6653, 0.6663, 0.5581], ["Si", 0.8335, 0.0015, 0.5576], ["Si", 0.6665, 0.1676, 0.5595], ["Si", 0.8321, 0.4995, 0.5581], ["Si", 1.0, 0.8339, 0.5581], ["Si", 0.9994, 0.3341, 0.5585], ["C", 0.1667, 0.5, 0.5442], ["C", 0.3333, 0.8333, 0.5442], ["C", 0.1667, 1.0, 0.5442], ["C", 0.3333, 0.3333, 0.5442], ["C", 0.5, 0.6667, 0.5442], ["C", 0.5, 0.1667, 0.5442], ["C", 0.6667, 0.5, 0.5442], ["C", 0.8333, 0.8333, 0.5442], ["C", 0.6667, 1.0, 0.5442], ["C", 0.8333, 0.3333, 0.5442], ["C", 0.0, 0.6667, 0.5442], ["C", 0.0, 0.1667, 0.5442], ["Si", 0.1667, 0.5, 0.5017], ["Si", 0.3333, 0.8333, 0.5017], ["Si", 0.1667, 1.0, 0.5017], ["Si", 0.3333, 0.3333, 0.5017], ["Si", 0.5, 0.6667, 0.5017], ["Si", 0.5, 0.1667, 0.5017], ["Si", 0.6667, 0.5, 0.5017], ["Si", 0.8333, 0.8333, 0.5017], ["Si", 0.6667, 1.0, 0.5017], ["Si", 0.8333, 0.3333, 0.5017], ["Si", 0.0, 0.6667, 0.5017], ["Si", 0.0, 0.1667, 0.5017], ["C", 0.1667, 0.6667, 0.4875], ["C", 0.3333, 0.0, 0.4875], ["C", 0.1667, 0.1667, 0.4875], ["C", 0.3333, 0.5, 0.4875], ["C", 0.5, 0.8333, 0.4875], ["C", 0.5, 0.3333, 0.4875], ["C", 0.6667, 0.6667, 0.4875], ["C", 0.8333, 0.0, 0.4875], ["C", 0.6667, 0.1667, 0.4875], ["C", 0.8333, 0.5, 0.4875], ["C", 0.0, 0.8333, 0.4875], ["C", 0.0, 0.3333, 0.4875], ["Si", 0.1667, 0.6667, 0.4452], ["Si", 0.3333, 0.0, 0.4452], ["Si", 0.1667, 0.1667, 0.4452], ["Si", 0.3333, 0.5, 0.4452], ["Si", 0.5, 0.8333, 0.4452], ["Si", 0.5, 0.3333, 0.4452], ["Si", 0.6667, 0.6667, 0.4452], ["Si", 0.8333, 0.0, 0.4452], ["Si", 0.6667, 0.1667, 0.4452], ["Si", 0.8333, 0.5, 0.4452], ["Si", 0.0, 0.8333, 0.4452], ["Si", 0.0, 0.3333, 0.4452], ["C", 1.0, 0.5, 0.4312], ["C", 0.1667, 0.8333, 0.4312], ["C", 0.0, 0.0, 0.4312], ["C", 0.1667, 0.3333, 0.4312], ["C", 0.3333, 0.6667, 0.4312], ["C", 0.3333, 0.1667, 0.4312], ["C", 0.5, 0.5, 0.4312], ["C", 0.6667, 0.8333, 0.4312], ["C", 0.5, 1.0, 0.4312], ["C", 0.6667, 0.3333, 0.4312], ["C", 0.8333, 0.6667, 0.4312], ["C", 0.8333, 0.1667, 0.4312], ["Si", 1.0, 0.5, 0.3887], ["Si", 0.1667, 0.8333, 0.3887], ["Si", 0.0, 0.0, 0.3887], ["Si", 0.1667, 0.3333, 0.3887], ["Si", 0.3333, 0.6667, 0.3887], ["Si", 0.3333, 0.1667, 0.3887], ["Si", 0.5, 0.5, 0.3887], ["Si", 0.6667, 0.8333, 0.3887], ["Si", 0.5, 1.0, 0.3887], ["Si", 0.6667, 0.3333, 0.3887], ["Si", 0.8333, 0.6667, 0.3887], ["Si", 0.8333, 0.1667, 0.3887], ["C", 0.1667, 0.6667, 0.3746], ["C", 0.3333, 0.0, 0.3746], ["C", 0.1667, 0.1667, 0.3746], ["C", 0.3333, 0.5, 0.3746], ["C", 0.5, 0.8333, 0.3746], ["C", 0.5, 0.3333, 0.3746], ["C", 0.6667, 0.6667, 0.3746], ["C", 0.8333, 0.0, 0.3746], ["C", 0.6667, 0.1667, 0.3746], ["C", 0.8333, 0.5, 0.3746], ["C", 0.0, 0.8333, 0.3746], ["C", 0.0, 0.3333, 0.3746], ["H", 0.1667, 0.6667, 0.3506], ["H", 0.3333, 0.0, 0.3506], ["H", 0.1667, 0.1667, 0.3506], ["H", 0.3333, 0.5, 0.3506], ["H", 0.5, 0.8333, 0.3506], ["H", 0.5, 0.3333, 0.3506], ["H", 0.6667, 0.6667, 0.3506], ["H", 0.8333, 0.0, 0.3506], ["H", 0.6667, 0.1667, 0.3506], ["H", 0.8333, 0.5, 0.3506], ["H", 0.0, 0.8333, 0.3506], ["H", 0.0, 0.3333, 0.3506], ["Si", 0.0065, 0.5062, 0.998], ["Si", 0.1681, 0.8351, 0.9996], ["Si", 0.0052, 0.0019, 0.9996], ["Si", 0.1652, 0.3358, 0.9994], ["Si", 0.3384, 0.6742, 1.0], ["Si", 0.3358, 0.1738, 0.9998], ["Si", 0.5045, 0.5025, 0.9999], ["Si", 0.6706, 0.8334, 0.0007], ["Si", 0.5016, 0.0032, 0.001], ["Si", 0.6673, 0.3325, 0.999], ["Si", 0.8377, 0.6718, 0.9997], ["Si", 0.8375, 0.1645, 0.9992], ["C", 0.1705, 0.6703, 0.0142], ["C", 0.3344, 0.0044, 0.0136], ["C", 0.1683, 0.17, 0.0139], ["C", 0.3359, 0.5031, 0.0127], ["C", 0.5055, 0.8376, 0.0146], ["C", 0.5025, 0.336, 0.0144], ["C", 0.6691, 0.6675, 0.0144], ["C", 0.8369, 0.9998, 0.0141], ["C", 0.6712, 0.1679, 0.0134], ["C", 0.836, 0.5025, 0.0123], ["C", 0.0026, 0.8353, 0.0145], ["C", 0.9992, 0.3355, 0.0135], ["Si", 0.167, 0.6671, 0.0562], ["Si", 0.3331, 0.0008, 0.0562], ["Si", 0.1668, 0.1671, 0.0562], ["Si", 0.3336, 0.5003, 0.0558], ["Si", 0.501, 0.8341, 0.0566], ["Si", 0.5003, 0.3338, 0.0564], ["Si", 0.6671, 0.6666, 0.0566], ["Si", 0.8341, 0.0, 0.0564], ["Si", 0.6679, 0.1671, 0.0561], ["Si", 0.834, 0.5005, 0.0555], ["Si", 0.0004, 0.8336, 0.0565], ["Si", 0.9995, 0.3338, 0.0559], ["C", 0.1667, 0.5, 0.0705], ["C", 0.3333, 0.8333, 0.0705], ["C", 0.1667, 1.0, 0.0705], ["C", 0.3333, 0.3333, 0.0705], ["C", 0.5, 0.6667, 0.0705], ["C", 0.5, 0.1667, 0.0705], ["C", 0.6667, 0.5, 0.0705], ["C", 0.8333, 0.8333, 0.0705], ["C", 0.6667, 1.0, 0.0705], ["C", 0.8333, 0.3333, 0.0705], ["C", 0.0, 0.6667, 0.0705], ["C", 0.0, 0.1667, 0.0705], ["Si", 0.1667, 0.5, 0.1129], ["Si", 0.3333, 0.8333, 0.1129], ["Si", 0.1667, 1.0, 0.1129], ["Si", 0.3333, 0.3333, 0.1129], ["Si", 0.5, 0.6667, 0.1129], ["Si", 0.5, 0.1667, 0.1129], ["Si", 0.6667, 0.5, 0.1129], ["Si", 0.8333, 0.8333, 0.1129], ["Si", 0.6667, 1.0, 0.1129], ["Si", 0.8333, 0.3333, 0.1129], ["Si", 0.0, 0.6667, 0.1129], ["Si", 0.0, 0.1667, 0.1129], ["C", 0.1667, 0.6667, 0.1271], ["C", 0.3333, 0.0, 0.1271], ["C", 0.1667, 0.1667, 0.1271], ["C", 0.3333, 0.5, 0.1271], ["C", 0.5, 0.8333, 0.1271], ["C", 0.5, 0.3333, 0.1271], ["C", 0.6667, 0.6667, 0.1271], ["C", 0.8333, 0.0, 0.1271], ["C", 0.6667, 0.1667, 0.1271], ["C", 0.8333, 0.5, 0.1271], ["C", 0.0, 0.8333, 0.1271], ["C", 0.0, 0.3333, 0.1271], ["Si", 0.1667, 0.6667, 0.1694], ["Si", 0.3333, 0.0, 0.1694], ["Si", 0.1667, 0.1667, 0.1694], ["Si", 0.3333, 0.5, 0.1694], ["Si", 0.5, 0.8333, 0.1694], ["Si", 0.5, 0.3333, 0.1694], ["Si", 0.6667, 0.6667, 0.1694], ["Si", 0.8333, 0.0, 0.1694], ["Si", 0.6667, 0.1667, 0.1694], ["Si", 0.8333, 0.5, 0.1694], ["Si", 0.0, 0.8333, 0.1694], ["Si", 0.0, 0.3333, 0.1694], ["C", 1.0, 0.5, 0.1834], ["C", 0.1667, 0.8333, 0.1834], ["C", 0.0, 0.0, 0.1834], ["C", 0.1667, 0.3333, 0.1834], ["C", 0.3333, 0.6667, 0.1834], ["C", 0.3333, 0.1667, 0.1834], ["C", 0.5, 0.5, 0.1834], ["C", 0.6667, 0.8333, 0.1834], ["C", 0.5, 1.0, 0.1834], ["C", 0.6667, 0.3333, 0.1834], ["C", 0.8333, 0.6667, 0.1834], ["C", 0.8333, 0.1667, 0.1834], ["Si", 1.0, 0.5, 0.2259], ["Si", 0.1667, 0.8333, 0.2259], ["Si", 0.0, 0.0, 0.2259], ["Si", 0.1667, 0.3333, 0.2259], ["Si", 0.3333, 0.6667, 0.2259], ["Si", 0.3333, 0.1667, 0.2259], ["Si", 0.5, 0.5, 0.2259], ["Si", 0.6667, 0.8333, 0.2259], ["Si", 0.5, 1.0, 0.2259], ["Si", 0.6667, 0.3333, 0.2259], ["Si", 0.8333, 0.6667, 0.2259], ["Si", 0.8333, 0.1667, 0.2259], ["C", 0.1667, 0.6667, 0.24], ["C", 0.3333, 0.0, 0.24], ["C", 0.1667, 0.1667, 0.24], ["C", 0.3333, 0.5, 0.24], ["C", 0.5, 0.8333, 0.24], ["C", 0.5, 0.3333, 0.24], ["C", 0.6667, 0.6667, 0.24], ["C", 0.8333, 0.0, 0.24], ["C", 0.6667, 0.1667, 0.24], ["C", 0.8333, 0.5, 0.24], ["C", 0.0, 0.8333, 0.24], ["C", 0.0, 0.3333, 0.24], ["H", 0.1667, 0.6667, 0.264], ["H", 0.3333, 0.0, 0.264], ["H", 0.1667, 0.1667, 0.264], ["H", 0.3333, 0.5, 0.264], ["H", 0.5, 0.8333, 0.264], ["H", 0.5, 0.3333, 0.264], ["H", 0.6667, 0.6667, 0.264], ["H", 0.8333, 0.0, 0.264], ["H", 0.6667, 0.1667, 0.264], ["H", 0.8333, 0.5, 0.264], ["H", 0.0, 0.8333, 0.264], ["H", 0.0, 0.3333, 0.264], ["O", 0.1338, 0.9726, 0.9154], ["O", 0.8974, 0.0435, 0.757], ["O", 0.7497, 0.2531, 0.8669], ["Al", 0.3445, 0.0936, 0.7449], ["Al", 0.7669, 0.9714, 0.9354], ["Al", 0.0832, 0.5698, 0.9252], ["O", 0.4644, 0.4273, 0.7917], ["O", 0.2779, 0.9031, 0.7505], ["Al", 0.8127, 0.1419, 0.7738], ["O", 0.9684, 0.4925, 0.6513], ["O", 0.0199, 0.909, 0.8617], ["O", 0.1753, 0.068, 0.7561], ["Al", 0.0378, 0.4841, 0.8029], ["Al", 0.6314, 0.5456, 0.8854], ["O", 0.6747, 0.5072, 0.9201], ["O", 0.3539, 0.7024, 0.9641], ["O", 0.4701, 0.1688, 0.777], ["Al", 0.657, 0.3048, 0.8444], ["O", 0.7246, 0.043, 0.8066], ["O", 0.3446, 0.2009, 0.9628], ["O", 0.5495, 0.6367, 0.9025], ["O", 0.1501, 0.2375, 0.9121], ["O", 0.4689, 0.4927, 0.6521], ["O", 0.6793, 0.8232, 0.9634], ["Al", 0.4542, 0.3152, 0.6849], ["O", 0.0102, 0.222, 0.703], ["O", 0.0226, 0.5197, 0.9621], ["Al", 0.5976, 0.8823, 0.8303], ["Al", 0.1279, 0.0347, 0.8335], ["Al", 0.1718, 0.1924, 0.6665], ["O", 0.6464, 0.3618, 0.6532], ["O", 0.0177, 0.0382, 0.6494], ["O", 0.2178, 0.9736, 0.8087], ["Al", 0.8841, 0.2515, 0.8862], ["O", 0.1489, 0.3291, 0.9636], ["O", 0.8476, 0.1423, 0.9622], ["Al", 0.9586, 0.7749, 0.6763], ["Al", 0.6609, 0.2771, 0.7288], ["Al", 0.4141, 0.2314, 0.8708], ["O", 0.9574, 0.764, 0.8095], ["O", 0.6466, 0.3178, 0.9633], ["O", 0.8283, 0.6611, 0.6496], ["Al", 0.8923, 0.1222, 0.829], ["Nb", 0.4153, 0.8572, 0.9335], ["Al", 0.8432, 0.867, 0.877], ["O", 0.7444, 0.1825, 0.7426], ["O", 0.7845, 0.6776, 0.8649], ["O", 0.691, 0.4309, 0.7504], ["O", 0.2716, 0.6572, 0.9106], ["O", 0.0329, 0.0952, 0.8109], ["O", 0.4209, 0.6291, 0.7564], ["O", 0.8702, 0.6137, 0.7004], ["O", 0.4109, 0.2466, 0.91], ["Al", 0.1806, 0.3245, 0.7209], ["Nb", 0.9575, 0.6913, 0.8453], ["O", 0.7073, 0.3776, 0.8097], ["O", 0.0009, 0.2411, 0.858], ["Al", 0.393, 0.6285, 0.8871], ["O", 0.0653, 0.6301, 0.7775], ["O", 0.5903, 0.9052, 0.9181], ["O", 0.6949, 0.8613, 0.6497], ["O", 0.5523, 0.4819, 0.7073], ["Al", 0.5347, 0.3554, 0.9414], ["Al", 0.4091, 0.0479, 0.8094], ["O", 0.8469, 0.1559, 0.653], ["Al", 0.8344, 0.1965, 0.7024], ["Al", 0.0828, 0.1458, 0.7721], ["Al", 0.8549, 0.8854, 0.7341], ["Al", 0.8547, 0.9994, 0.6705], ["O", 0.5529, 0.7156, 0.8111], ["O", 0.1555, 0.8331, 0.9631], ["O", 0.1749, 0.3252, 0.7602], ["O", 0.967, 0.5288, 0.8353], ["O", 0.0143, 0.9976, 0.9627], ["O", 0.9436, 0.2912, 0.7968], ["Al", 0.6766, 0.6652, 0.9396], ["Al", 0.5847, 0.3638, 0.7839], ["O", 0.6876, 0.7182, 0.7348], ["Nb", 0.1024, 0.8193, 0.7719], ["O", 0.8429, 0.6966, 0.9625], ["O", 0.4778, 0.1957, 0.7158], ["O", 0.2656, 0.2386, 0.7006], ["Al", 0.3554, 0.5546, 0.6702], ["O", 0.1844, 0.3503, 0.6504], ["O", 0.4721, 0.1485, 0.8429], ["O", 0.8207, 0.8392, 0.9167], ["O", 0.49, 0.9983, 0.9644], ["O", 0.1744, 0.783, 0.8558], ["O", 0.2421, 0.1851, 0.8566], ["O", 0.8708, 0.1125, 0.9097], ["O", 0.4494, 0.769, 0.8593], ["Al", 0.1739, 0.2946, 0.8743], ["O", 0.318, 0.6643, 0.6485], ["O", 0.7278, 0.003, 0.698], ["O", 0.2333, 0.5797, 0.8136], ["O", 0.5277, 0.5086, 0.9627], ["O", 0.3546, 0.9397, 0.9039], ["Al", 0.7273, 0.5788, 0.7258], ["O", 0.5081, 0.9827, 0.6539], ["Al", 0.8205, 0.4731, 0.6717], ["Al", 0.1736, 0.8581, 0.8936], ["Al", 0.4939, 0.6155, 0.7211], ["O", 0.0324, 0.6982, 0.9104], ["O", 0.7729, 0.9474, 0.852], ["Al", 0.0089, 0.8394, 0.9427], ["Nb", 0.4, 0.5608, 0.7936], ["O", 0.1204, 0.8339, 0.655], ["O", 0.4336, 0.898, 0.8147], ["O", 0.9493, 0.7963, 0.7488], ["O", 0.5718, 0.397, 0.8621], ["O", 0.9134, 0.8983, 0.6956], ["O", 0.7811, 0.3287, 0.6979], ["Al", 0.014, 0.2521, 0.9359], ["Al", 0.2346, 0.1496, 0.9296], ["O", 0.0024, 0.388, 0.9114], ["Al", 0.573, 0.8889, 0.6747], ["Al", 0.3041, 0.7478, 0.8368], ["O", 0.3336, 0.1916, 0.6521], ["O", 0.4953, 0.722, 0.6913], ["O", 0.3016, 0.494, 0.707], ["O", 0.3056, 0.468, 0.8675]]}, "structure_after_r2scan": {"lattice_angstrom": [[9.228, 5.328, 0.0], [-9.228, 5.328, 0.0], [0.0, 0.0, 44.586]], "sites_fractional": [["Si", 0.9964, 0.5031, 0.6154], ["Si", 0.1588, 0.832, 0.6182], ["Si", 0.001, 0.0077, 0.6126], ["Si", 0.1699, 0.3419, 0.6136], ["Si", 0.3299, 0.6694, 0.6133], ["Si", 0.3351, 0.1719, 0.6165], ["Si", 0.4961, 0.5043, 0.6147], ["Si", 0.666, 0.835, 0.6107], ["Si", 0.5025, 0.9984, 0.6177], ["Si", 0.663, 0.3375, 0.6157], ["Si", 0.8307, 0.6767, 0.6139], ["Si", 0.8344, 0.1729, 0.6147], ["C", 0.1626, 0.67, 0.6014], ["C", 0.3324, 0.0005, 0.6048], ["C", 0.1693, 0.1721, 0.6009], ["C", 0.3324, 0.5045, 0.5991], ["C", 0.4987, 0.8356, 0.5999], ["C", 0.498, 0.3363, 0.6014], ["C", 0.6638, 0.6674, 0.5993], ["C", 0.8338, 0.0054, 0.5996], ["C", 0.6646, 0.1695, 0.602], ["C", 0.8305, 0.5057, 0.6015], ["C", 0.0006, 0.8397, 0.6005], ["C", 0.0008, 0.3384, 0.6007], ["Si", 0.1654, 0.6672, 0.5587], ["Si", 0.3332, 0.9997, 0.5598], ["Si", 0.1676, 0.1676, 0.5581], ["Si", 0.3331, 0.5007, 0.5576], ["Si", 0.4994, 0.8338, 0.5579], ["Si", 0.4995, 0.3335, 0.5586], ["Si", 0.6657, 0.6657, 0.5575], ["Si", 0.8337, 0.0013, 0.5575], ["Si", 0.6658, 0.1668, 0.559], ["Si", 0.8326, 0.5009, 0.5587], ["Si", 0.0007, 0.8343, 0.5582], ["Si", 0.0004, 0.3346, 0.5583], ["C", 0.1667, 0.5, 0.5442], ["C", 0.3333, 0.8333, 0.5442], ["C", 0.1667, 1.0, 0.5442], ["C", 0.3333, 0.3333, 0.5442], ["C", 0.5, 0.6667, 0.5442], ["C", 0.5, 0.1667, 0.5442], ["C", 0.6667, 0.5, 0.5442], ["C", 0.8333, 0.8333, 0.5442], ["C", 0.6667, 1.0, 0.5442], ["C", 0.8333, 0.3333, 0.5442], ["C", 0.0, 0.6667, 0.5442], ["C", 0.0, 0.1667, 0.5442], ["Si", 0.1667, 0.5, 0.5017], ["Si", 0.3333, 0.8333, 0.5017], ["Si", 0.1667, 1.0, 0.5017], ["Si", 0.3333, 0.3333, 0.5017], ["Si", 0.5, 0.6667, 0.5017], ["Si", 0.5, 0.1667, 0.5017], ["Si", 0.6667, 0.5, 0.5017], ["Si", 0.8333, 0.8333, 0.5017], ["Si", 0.6667, 1.0, 0.5017], ["Si", 0.8333, 0.3333, 0.5017], ["Si", 0.0, 0.6667, 0.5017], ["Si", 0.0, 0.1667, 0.5017], ["C", 0.1667, 0.6667, 0.4875], ["C", 0.3333, 0.0, 0.4875], ["C", 0.1667, 0.1667, 0.4875], ["C", 0.3333, 0.5, 0.4875], ["C", 0.5, 0.8333, 0.4875], ["C", 0.5, 0.3333, 0.4875], ["C", 0.6667, 0.6667, 0.4875], ["C", 0.8333, 0.0, 0.4875], ["C", 0.6667, 0.1667, 0.4875], ["C", 0.8333, 0.5, 0.4875], ["C", 0.0, 0.8333, 0.4875], ["C", 0.0, 0.3333, 0.4875], ["Si", 0.1667, 0.6667, 0.4452], ["Si", 0.3333, 0.0, 0.4452], ["Si", 0.1667, 0.1667, 0.4452], ["Si", 0.3333, 0.5, 0.4452], ["Si", 0.5, 0.8333, 0.4452], ["Si", 0.5, 0.3333, 0.4452], ["Si", 0.6667, 0.6667, 0.4452], ["Si", 0.8333, 0.0, 0.4452], ["Si", 0.6667, 0.1667, 0.4452], ["Si", 0.8333, 0.5, 0.4452], ["Si", 0.0, 0.8333, 0.4452], ["Si", 0.0, 0.3333, 0.4452], ["C", 1.0, 0.5, 0.4312], ["C", 0.1667, 0.8333, 0.4312], ["C", 0.0, 0.0, 0.4312], ["C", 0.1667, 0.3333, 0.4312], ["C", 0.3333, 0.6667, 0.4312], ["C", 0.3333, 0.1667, 0.4312], ["C", 0.5, 0.5, 0.4312], ["C", 0.6667, 0.8333, 0.4312], ["C", 0.5, 1.0, 0.4312], ["C", 0.6667, 0.3333, 0.4312], ["C", 0.8333, 0.6667, 0.4312], ["C", 0.8333, 0.1667, 0.4312], ["Si", 1.0, 0.5, 0.3887], ["Si", 0.1667, 0.8333, 0.3887], ["Si", 0.0, 0.0, 0.3887], ["Si", 0.1667, 0.3333, 0.3887], ["Si", 0.3333, 0.6667, 0.3887], ["Si", 0.3333, 0.1667, 0.3887], ["Si", 0.5, 0.5, 0.3887], ["Si", 0.6667, 0.8333, 0.3887], ["Si", 0.5, 1.0, 0.3887], ["Si", 0.6667, 0.3333, 0.3887], ["Si", 0.8333, 0.6667, 0.3887], ["Si", 0.8333, 0.1667, 0.3887], ["C", 0.1667, 0.6667, 0.3746], ["C", 0.3333, 0.0, 0.3746], ["C", 0.1667, 0.1667, 0.3746], ["C", 0.3333, 0.5, 0.3746], ["C", 0.5, 0.8333, 0.3746], ["C", 0.5, 0.3333, 0.3746], ["C", 0.6667, 0.6667, 0.3746], ["C", 0.8333, 0.0, 0.3746], ["C", 0.6667, 0.1667, 0.3746], ["C", 0.8333, 0.5, 0.3746], ["C", 0.0, 0.8333, 0.3746], ["C", 0.0, 0.3333, 0.3746], ["H", 0.1667, 0.6667, 0.3506], ["H", 0.3333, 0.0, 0.3506], ["H", 0.1667, 0.1667, 0.3506], ["H", 0.3333, 0.5, 0.3506], ["H", 0.5, 0.8333, 0.3506], ["H", 0.5, 0.3333, 0.3506], ["H", 0.6667, 0.6667, 0.3506], ["H", 0.8333, 0.0, 0.3506], ["H", 0.6667, 0.1667, 0.3506], ["H", 0.8333, 0.5, 0.3506], ["H", 0.0, 0.8333, 0.3506], ["H", 0.0, 0.3333, 0.3506], ["Si", 0.0059, 0.5016, 0.997], ["Si", 0.164, 0.8297, 0.9999], ["Si", 0.0026, 0.9996, 0.0009], ["Si", 0.1648, 0.3321, 0.9994], ["Si", 0.3369, 0.6697, 0.0001], ["Si", 0.3349, 0.1688, 0.0006], ["Si", 0.5034, 0.497, 0.0002], ["Si", 0.6693, 0.8277, 0.0009], ["Si", 0.4997, 0.998, 0.0004], ["Si", 0.6667, 0.3266, 1.0], ["Si", 0.8355, 0.6657, 0.001], ["Si", 0.8355, 0.1601, 0.9991], ["C", 0.1688, 0.6659, 0.0138], ["C", 0.3328, 0.9993, 0.0134], ["C", 0.1679, 0.1669, 0.0142], ["C", 0.3354, 0.4995, 0.0125], ["C", 0.5044, 0.8334, 0.0143], ["C", 0.5017, 0.3317, 0.0148], ["C", 0.6673, 0.6626, 0.0148], ["C", 0.8344, 0.996, 0.0144], ["C", 0.6693, 0.1621, 0.0136], ["C", 0.836, 0.4978, 0.0124], ["C", 0.0004, 0.8323, 0.015], ["C", 0.9984, 0.332, 0.0131], ["Si", 0.1666, 0.6661, 0.0561], ["Si", 0.333, 0.9998, 0.0562], ["Si", 0.1668, 0.1667, 0.0564], ["Si", 0.3335, 0.4998, 0.0558], ["Si", 0.5009, 0.8336, 0.0565], ["Si", 0.5001, 0.3332, 0.0566], ["Si", 0.6666, 0.6657, 0.0568], ["Si", 0.8333, 0.9993, 0.0566], ["Si", 0.6675, 0.1657, 0.0562], ["Si", 0.8342, 0.4995, 0.0556], ["Si", 0.0, 0.8332, 0.0568], ["Si", 0.9991, 0.3333, 0.0557], ["C", 0.1667, 0.5, 0.0705], ["C", 0.3333, 0.8333, 0.0705], ["C", 0.1667, 1.0, 0.0705], ["C", 0.3333, 0.3333, 0.0705], ["C", 0.5, 0.6667, 0.0705], ["C", 0.5, 0.1667, 0.0705], ["C", 0.6667, 0.5, 0.0705], ["C", 0.8333, 0.8333, 0.0705], ["C", 0.6667, 1.0, 0.0705], ["C", 0.8333, 0.3333, 0.0705], ["C", 0.0, 0.6667, 0.0705], ["C", 0.0, 0.1667, 0.0705], ["Si", 0.1667, 0.5, 0.1129], ["Si", 0.3333, 0.8333, 0.1129], ["Si", 0.1667, 1.0, 0.1129], ["Si", 0.3333, 0.3333, 0.1129], ["Si", 0.5, 0.6667, 0.1129], ["Si", 0.5, 0.1667, 0.1129], ["Si", 0.6667, 0.5, 0.1129], ["Si", 0.8333, 0.8333, 0.1129], ["Si", 0.6667, 1.0, 0.1129], ["Si", 0.8333, 0.3333, 0.1129], ["Si", 0.0, 0.6667, 0.1129], ["Si", 0.0, 0.1667, 0.1129], ["C", 0.1667, 0.6667, 0.1271], ["C", 0.3333, 0.0, 0.1271], ["C", 0.1667, 0.1667, 0.1271], ["C", 0.3333, 0.5, 0.1271], ["C", 0.5, 0.8333, 0.1271], ["C", 0.5, 0.3333, 0.1271], ["C", 0.6667, 0.6667, 0.1271], ["C", 0.8333, 0.0, 0.1271], ["C", 0.6667, 0.1667, 0.1271], ["C", 0.8333, 0.5, 0.1271], ["C", 0.0, 0.8333, 0.1271], ["C", 0.0, 0.3333, 0.1271], ["Si", 0.1667, 0.6667, 0.1694], ["Si", 0.3333, 0.0, 0.1694], ["Si", 0.1667, 0.1667, 0.1694], ["Si", 0.3333, 0.5, 0.1694], ["Si", 0.5, 0.8333, 0.1694], ["Si", 0.5, 0.3333, 0.1694], ["Si", 0.6667, 0.6667, 0.1694], ["Si", 0.8333, 0.0, 0.1694], ["Si", 0.6667, 0.1667, 0.1694], ["Si", 0.8333, 0.5, 0.1694], ["Si", 0.0, 0.8333, 0.1694], ["Si", 0.0, 0.3333, 0.1694], ["C", 1.0, 0.5, 0.1834], ["C", 0.1667, 0.8333, 0.1834], ["C", 0.0, 0.0, 0.1834], ["C", 0.1667, 0.3333, 0.1834], ["C", 0.3333, 0.6667, 0.1834], ["C", 0.3333, 0.1667, 0.1834], ["C", 0.5, 0.5, 0.1834], ["C", 0.6667, 0.8333, 0.1834], ["C", 0.5, 1.0, 0.1834], ["C", 0.6667, 0.3333, 0.1834], ["C", 0.8333, 0.6667, 0.1834], ["C", 0.8333, 0.1667, 0.1834], ["Si", 1.0, 0.5, 0.2259], ["Si", 0.1667, 0.8333, 0.2259], ["Si", 0.0, 0.0, 0.2259], ["Si", 0.1667, 0.3333, 0.2259], ["Si", 0.3333, 0.6667, 0.2259], ["Si", 0.3333, 0.1667, 0.2259], ["Si", 0.5, 0.5, 0.2259], ["Si", 0.6667, 0.8333, 0.2259], ["Si", 0.5, 1.0, 0.2259], ["Si", 0.6667, 0.3333, 0.2259], ["Si", 0.8333, 0.6667, 0.2259], ["Si", 0.8333, 0.1667, 0.2259], ["C", 0.1667, 0.6667, 0.24], ["C", 0.3333, 0.0, 0.24], ["C", 0.1667, 0.1667, 0.24], ["C", 0.3333, 0.5, 0.24], ["C", 0.5, 0.8333, 0.24], ["C", 0.5, 0.3333, 0.24], ["C", 0.6667, 0.6667, 0.24], ["C", 0.8333, 0.0, 0.24], ["C", 0.6667, 0.1667, 0.24], ["C", 0.8333, 0.5, 0.24], ["C", 0.0, 0.8333, 0.24], ["C", 0.0, 0.3333, 0.24], ["H", 0.1667, 0.6667, 0.264], ["H", 0.3333, 0.0, 0.264], ["H", 0.1667, 0.1667, 0.264], ["H", 0.3333, 0.5, 0.264], ["H", 0.5, 0.8333, 0.264], ["H", 0.5, 0.3333, 0.264], ["H", 0.6667, 0.6667, 0.264], ["H", 0.8333, 0.0, 0.264], ["H", 0.6667, 0.1667, 0.264], ["H", 0.8333, 0.5, 0.264], ["H", 0.0, 0.8333, 0.264], ["H", 0.0, 0.3333, 0.264], ["O", 0.1296, 0.9485, 0.9174], ["O", 0.8996, 0.0008, 0.7578], ["O", 0.7572, 0.2002, 0.8644], ["Al", 0.3387, 0.0424, 0.7479], ["Al", 0.7684, 0.9581, 0.9367], ["Al", 0.0888, 0.544, 0.9236], ["O", 0.4686, 0.3838, 0.7931], ["O", 0.2717, 0.8535, 0.7539], ["Al", 0.8063, 0.091, 0.7753], ["O", 0.9773, 0.4987, 0.652], ["O", 0.041, 0.87, 0.8648], ["O", 0.1751, 0.0297, 0.7571], ["Al", 0.0438, 0.4321, 0.8052], ["Al", 0.639, 0.5118, 0.8862], ["O", 0.6778, 0.4824, 0.9219], ["O", 0.3513, 0.6941, 0.9639], ["O", 0.4663, 0.1254, 0.7786], ["Al", 0.6654, 0.2623, 0.8442], ["O", 0.7328, 0.9944, 0.8088], ["O", 0.3456, 0.1917, 0.9633], ["O", 0.5641, 0.6149, 0.9027], ["O", 0.1605, 0.2177, 0.9132], ["O", 0.4816, 0.5085, 0.6507], ["O", 0.6796, 0.8123, 0.9637], ["Al", 0.4284, 0.2584, 0.6907], ["O", 0.0292, 0.2141, 0.6994], ["O", 0.0245, 0.5137, 0.9607], ["Al", 0.6109, 0.8416, 0.8322], ["Al", 0.137, 0.9934, 0.8347], ["Al", 0.1489, 0.185, 0.6706], ["O", 0.6604, 0.3441, 0.6529], ["O", 0.0018, 0.0272, 0.6511], ["O", 0.2237, 0.9302, 0.81], ["Al", 0.8968, 0.2209, 0.8856], ["O", 0.1512, 0.3244, 0.9636], ["O", 0.8444, 0.1339, 0.9621], ["Al", 0.9669, 0.7322, 0.6766], ["Al", 0.6546, 0.2188, 0.7304], ["Al", 0.4255, 0.1936, 0.872], ["O", 0.9715, 0.7118, 0.815], ["O", 0.6451, 0.3011, 0.9645], ["O", 0.8339, 0.7135, 0.6504], ["Al", 0.9016, 0.0833, 0.8302], ["Nb", 0.4188, 0.843, 0.9329], ["Al", 0.8574, 0.8272, 0.8785], ["O", 0.7037, 0.1148, 0.75], ["O", 0.798, 0.6409, 0.8672], ["O", 0.6822, 0.3818, 0.7488], ["O", 0.281, 0.6317, 0.9107], ["O", 0.04, 0.0517, 0.8123], ["O", 0.4309, 0.5872, 0.7573], ["O", 0.856, 0.5644, 0.6975], ["O", 0.4173, 0.2194, 0.9108], ["Al", 0.1854, 0.3061, 0.7232], ["Nb", 0.9737, 0.635, 0.8513], ["O", 0.7126, 0.3365, 0.8096], ["O", 0.016, 0.2075, 0.8584], ["Al", 0.4026, 0.5991, 0.8885], ["O", 0.0658, 0.5747, 0.7799], ["O", 0.595, 0.8918, 0.9178], ["O", 0.6786, 0.8392, 0.6475], ["O", 0.5372, 0.4374, 0.7071], ["Al", 0.533, 0.3368, 0.943], ["Al", 0.4147, 0.004, 0.8104], ["O", 0.8447, 0.1835, 0.6507], ["Al", 0.8526, 0.1644, 0.689], ["Al", 0.0843, 0.1074, 0.7733], ["Al", 0.8667, 0.8399, 0.7373], ["Al", 0.8365, 0.8966, 0.6708], ["O", 0.5636, 0.6738, 0.8126], ["O", 0.141, 0.8235, 0.9637], ["O", 0.1729, 0.2899, 0.7618], ["O", 0.9747, 0.4715, 0.8389], ["O", 0.0061, 0.9976, 0.9635], ["O", 0.9463, 0.2396, 0.7984], ["Al", 0.6785, 0.644, 0.9397], ["Al", 0.5874, 0.319, 0.7841], ["O", 0.6934, 0.6777, 0.7331], ["Nb", 0.0996, 0.7629, 0.7766], ["O", 0.8403, 0.6856, 0.9638], ["O", 0.4677, 0.1459, 0.7172], ["O", 0.252, 0.2037, 0.7039], ["Al", 0.3547, 0.5415, 0.6697], ["O", 0.1901, 0.3492, 0.6508], ["O", 0.4788, 0.1094, 0.8435], ["O", 0.8328, 0.8158, 0.9184], ["O", 0.4866, 0.9855, 0.9634], ["O", 0.1886, 0.7429, 0.8544], ["O", 0.2518, 0.1473, 0.8579], ["O", 0.8824, 0.0884, 0.9108], ["O", 0.463, 0.7354, 0.86], ["Al", 0.1882, 0.263, 0.8749], ["O", 0.3297, 0.6661, 0.6495], ["O", 0.7481, 0.9747, 0.6935], ["O", 0.2432, 0.5353, 0.8149], ["O", 0.5284, 0.4965, 0.9629], ["O", 0.3467, 0.9155, 0.9028], ["Al", 0.7139, 0.5263, 0.7239], ["O", 0.5162, 0.9785, 0.654], ["Al", 0.8216, 0.4135, 0.6734], ["Al", 0.1651, 0.838, 0.8927], ["Al", 0.4967, 0.588, 0.7205], ["O", 0.0337, 0.6542, 0.9013], ["O", 0.7894, 0.9081, 0.8538], ["Al", 0.9967, 0.841, 0.9457], ["Nb", 0.4108, 0.5214, 0.7948], ["O", 0.1251, 0.814, 0.6546], ["O", 0.4435, 0.857, 0.8146], ["O", 0.9487, 0.7449, 0.7534], ["O", 0.5885, 0.3575, 0.8643], ["O", 0.9309, 0.8562, 0.6992], ["O", 0.7828, 0.2773, 0.7006], ["Al", 0.0193, 0.2295, 0.9367], ["Al", 0.242, 0.1275, 0.9299], ["O", 0.0072, 0.362, 0.9107], ["Al", 0.5689, 0.8697, 0.6737], ["Al", 0.3175, 0.7087, 0.8369], ["O", 0.3265, 0.185, 0.6541], ["O", 0.499, 0.7094, 0.6937], ["O", 0.3039, 0.4717, 0.7067], ["O", 0.3238, 0.4363, 0.869]]}, "definitions": "The barrier for holes is the channel's valence edge less the insulator's, and that for electrons is the insulator's conduction edge less the channel's. By our own rule, the glass's valence edge passes over one filled level for every 20 anions, which in oxides usually puts it 0.2 to 0.7 eV under the highest, and with nitrogen can put it further. Its conduction edge passes over up to as many empty levels that are spread over fewer than ten atoms.", "run_times": ["r²SCAN and HSE06 on the channel's crystal (8 atoms): 8 s on 16 vCPUs (Intel Xeon).", "melt, quench and vibrations of the glass with PET-MAD, 6 runs (120 atoms): 2,654 to 5,078 s each on 4 vCPUs (AMD EPYC).", "r²SCAN relaxation of the glass in the DFT code, 6 runs (120 atoms): 116 to 517 s each on 16 vCPUs (AMD EPYC, Intel Xeon).", "levels of the glass in the DFT code, once with HSE06 and twice with dielectric-dependent PBE0, 6 runs (120 atoms): 138 to 268 s each on 16 vCPUs (AMD EPYC).", "melt and quench of the insulator on the channel with PET-MAD, 10 runs (289 atoms): 871 to 1,598 s each on 16 vCPUs (AMD EPYC, Intel Xeon).", "r²SCAN relaxation of the stack in the DFT code, 10 runs (385 atoms): 199 to 617 s each on 16 vCPUs (AMD EPYC, Intel Xeon)."]}